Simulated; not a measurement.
{"formula": "KCuO", "space_group": "I4/mmm", "property": "band gap", "method": {"name": "HSE06, without phonons or spin–orbit coupling, but for the values that name the coupling", "program": "dft", "known_error": "In our tests on 80 compounds of Cu or Ag, HSE06 missed the measured gap by 0.35 eV on average, and was usually too narrow."}, "notes": ["Coordinates of k are in the reciprocal axes of the conventional cell."], "structure": {"cell": {"a": 9.247, "c": 5.486}, "sites": [["K", "8i", 0.3105, 0, 0], ["Cu", "8h", 0.3608, 0.3608, 0], ["O", "8j", 0.2218, 0.5, 0]], "relaxed_in": "r²SCAN", "starting_structure": "a calculated one from the Materials Project"}, "values": {"band_gap_eV": 2.9, "gap_type": "indirect, but nearly direct", "valence_top_at": "zone-boundary point k = (1, 0, 0)", "conduction_bottom_at": "Γ", "least_direct_gap_eV": 2.92, "least_direct_gap_at": "Γ", "band_gap_with_spin_orbit_eV": 2.89}, "ground_state": {"method": "r²SCAN", "program": "dft", "energy_above_hull_meV_per_atom": 0, "band_gap_eV": 1.6, "magnetic_order": "none"}, "notes_on_the_results": {"notes": ["The gap with spin–orbit coupling is HSE06's, less the 0.01 eV that the coupling takes from the gap in r²SCAN on this structure.", "The remaining notes are on the crystal's structure and ground state.", "The crystal's relaxation began in space group I-4m2 with 12 atoms in the primitive cell, and ended within 0.03 Å of the higher symmetry of space group I4/mmm."]}, "run_times": {"this_property": ["HSE06 single point with band energies (12 atoms, 45 k-points, bands at 7 k-points): 37 s on 16 vCPUs (AMD EPYC).", "r²SCAN+SOC single point with band energies (12 atoms, 45 k-points, with a search for the band edges over many further k-points): 16 s on 16 vCPUs (AMD EPYC).", "Together these used 14 vCPU-minutes.", "Of these, the runs added for a study of the band edges with spin–orbit coupling (methods run: r²SCAN+SOC) used 4.3 vCPU-minutes.", "A calculation may also rest on runs that weren't added for it."]}}